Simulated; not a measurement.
{"material": "W₂B on H-terminated diamond(110)", "family": "contacts to diamond", "design": {"semiconductor": "diamond", "face": "(110)", "contact": "W2B", "termination": "H"}, "name": "W₂B on H-terminated diamond(110)", "semiconductor": "diamond", "semiconductor_face": "(110)", "contact": "W2B", "contact_structure": "relaxed from COD 1511333", "contact_space_group": "I4/mcm", "spin": "none, so any magnetic order is left out", "terminating_element": "H", "segregated_element": null, "method": "Periodic cells of alternating semiconductor and contact, each with two interfaces and its own orientation of the contact, which takes the strain. The learned potential PET-MAD chose each cell's endings and arrangement. Our DFT code then relaxed all but the semiconductor's middle in r²SCAN (PAW, 480 eV). A barrier joins r²SCAN's Fermi level to the bulk's HSE06 band edges through the electrostatic potential in that middle, with spin–orbit coupling in the valence edge. It and the interface energy are means of the cell's two interfaces. The interface energy is against the bulk semiconductor and the strained contact, whose strain energy is the learned potential's, at the chemical potentials given, which are in the middle of any range that is left free, and against the pure element for any added atoms. That with no reservoir has each cell at the potentials that favour it least, of those that the two crystals allow. A relaxation has settled once its forces are under 0.12 eV/Å and the next step promises under 0.03 eV, or once they are under 0.35 eV/Å and two steps have gained under 0.03 eV.", "check_against_measurements": {"summary": "This method failed its comparison with measurements on such contacts. Against published hole barriers of 38 contacts on bare or terminated diamond, it was 0.62 eV off (root mean square), and 0.31 eV too high on average. The difference between two contacts or terminations was 0.66 eV off, which ties with the 0.67 eV of predicting none. Compounds and interface energies are unchecked. That comparison came before terminated faces were made to keep their order, and a rerun of most of those cases was no better. The calculated gap is 5.30 eV, against a measured 5.47 (as quoted by Baumann and Nemanich, Journal of Applied Physics 83, 2072, 1998). So these values are this method's, and aren't known to be a real contact's.", "properties": {}}, "notes": ["with one cell, the barrier is that of the arrangement found, and another search could give a different one", "every interface is clean and at 0 K; the search lets the outer 3 to 4 Å of each crystal mix, which for a reactive metal can take up most or all of the contact, as that may be only 11 Å thick", "the search is short and can miss the lowest arrangement, and the barriers have no image lowering or band bending", "the k-mesh is shifted to leave out the zone's centre, so states at a band's very edge aren't sampled; a negative barrier means that the Fermi level lies in the band, and its size is rough", "VASP supplied the band edges' small steps from the k-mesh to the true extrema, and the spin–orbit shift", "each face has one terminating atom for each of its outer atoms, and the search favoured arrangements that keep that layer on it under the contact"], "caution": "Some of these results are doubtful; see the notes after them.", "electron_barrier_eV": 4.85, "hole_barrier_eV": 0.44, "hse06_band_gap_eV": 5.3, "interface_energy_J_per_m2": 2.31, "interface_energy_with_no_reservoir_J_per_m2": 2.54, "values_are": "means over the cells", "cells_without_a_result": 0, "barrier_standard_error_eV": 0.14, "barrier_standard_error_is": "from the 0.14 eV by which such a contact's cells usually scatter", "chemical_potentials_against_the_elements_eV": {"C": 0.0, "W": -0.2, "B": -0.4}, "cells": [{"contact_face": "(100)", "contact_strains_percent": [5.8, -3.9], "area_angstrom2": 53.8, "formula": "C180H24B20W32", "electron_barrier_eV": 4.85, "hole_barrier_eV": 0.44, "interface_energy_J_per_m2": 2.31, "rough_electron_barriers_at_the_semiconductors_upper_and_lower_faces_from_the_field_in_its_middle_eV": [4.92, 4.79], "k_mesh": [6, 4, 1], "largest_force_eV_per_angstrom": 0.209, "relaxation_settled": true, "thickest_mixed_layer_angstrom": 0.0, "contact_atoms": 52, "contact_atoms_over_3.6_angstrom_from_the_semiconductors": 51, "structure_from_the_learned_potential": {"lattice_angstrom": [[5.035, 0.0, 0.0], [0.0, 10.682, 0.0], [-1.323, -1.679, 35.288]], "species": ["B", "B", "B", "B", "W", "W", "W", "W", "W", "W", "W", "W", "B", "B", "B", "B", "H", "H", "H", "H", "H", "H", "H", "H", "H", "H", "H", "H", "C", "C", "C", "C", "C", "C", "C", "C", "C", "C", "C", "C", "C", "C", "C", "C", "C", "C", "C", "C", "C", "C", "C", "C", "C", "C", "C", "C", "C", "C", "C", "C", "C", "C", "C", "C", "C", "C", "C", "C", "C", "C", "C", "C", "C", "C", "C", "C", "C", "C", "C", "C", "C", "C", "C", "C", "C", "C", "C", "C", "C", "C", "C", "C", "C", "C", "C", "C", "C", "C", "C", "C", "C", "C", "C", "C", "C", "C", "C", "C", "C", "C", "C", "C", "C", "C", "C", "C", "C", "C", "C", "C", "C", "C", "C", "C", "C", "C", "C", "C", "C", "C", "C", "C", "C", "C", "C", "C", "C", "C", "C", "C", "C", "C", "C", "C", "C", "C", "C", "C", "C", "C", "C", "C", "C", "C", "C", "C", "C", "C", "C", "C", "C", "C", "C", "C", "C", "C", "C", "C", "C", "C", "C", "C", "C", "C", "C", "C", "C", "C", "C", "C", "C", "C", "C", "C", "C", "C", "C", "C", "C", "C", "C", "C", "C", "C", "C", "C", "C", "C", "C", "C", "C", "C", "C", "C", "C", "C", "C", "C", "H", "H", "H", "H", "H", "H", "H", "H", "H", "H", "H", "H", "B", "B", "B", "B", "W", "W", "W", "W", "W", "W", "W", "W", "B", "B", "B", "B", "W", "W", "W", "W", "W", "W", "W", "W", "B", "B", "B", "B", "W", "W", "W", "W", "W", "W", "W", "W"], "cartesian_positions_angstrom": [[4.12, 2.149, -15.491], [1.101, 2.149, -15.492], [4.12, 7.49, -15.486], [1.1, 7.49, -15.489], [2.608, 3.794, -14.722], [2.608, 9.133, -14.723], [5.128, 0.336, -14.325], [5.127, 5.675, -14.32], [2.607, 1.268, -13.843], [2.606, 6.606, -13.834], [5.127, 3.198, -13.66], [5.127, 8.541, -13.655], [1.736, 10.138, -12.971], [3.486, 10.138, -12.974], [1.735, 4.795, -12.961], [3.486, 4.795, -12.964], [1.255, 8.324, -10.334], [2.519, 6.805, -10.332], [0.003, 3.249, -10.33], [3.774, 4.762, -10.329], [3.777, 8.329, -10.33], [2.519, 3.252, -10.326], [1.266, 4.76, -10.33], [0.004, 6.808, -10.327], [2.516, 10.366, -10.322], [3.772, 1.2, -10.322], [1.264, 1.196, -10.322], [0.003, 10.372, -10.32], [2.518, 6.212, -9.415], [1.258, 8.918, -9.414], [1.261, 5.356, -9.415], [-0.0, 2.652, -9.411], [0.002, 6.211, -9.412], [2.517, 2.654, -9.411], [3.777, 5.358, -9.414], [3.775, 8.92, -9.41], [1.259, 1.798, -9.411], [2.516, 9.774, -9.407], [3.776, 1.798, -9.409], [-0.0, 9.774, -9.407], [2.519, 7.125, -8.186], [1.257, 4.45, -8.183], [0.0, 7.122, -8.184], [1.259, 8.005, -8.185], [-0.002, 3.566, -8.183], [2.516, 3.566, -8.181], [3.775, 4.449, -8.184], [3.778, 8.007, -8.182], [1.259, 0.888, -8.18], [2.517, 0.004, -8.179], [5.036, 0.004, -8.18], [3.777, 0.886, -8.178], [1.26, 5.34, -6.923], [1.258, 1.779, -6.922], [1.258, 8.899, -6.924], [2.518, 6.232, -6.925], [5.036, 6.23, -6.923], [3.777, 5.339, -6.923], [2.517, 2.671, -6.924], [3.776, 8.9, -6.921], [2.517, 9.791, -6.922], [3.777, 1.78, -6.921], [-0.001, 9.791, -6.922], [0.0, 2.672, -6.925], [1.26, 4.451, -5.663], [1.258, 8.01, -5.664], [1.258, 0.889, -5.662], [5.036, 7.12, -5.662], [3.775, 0.889, -5.662], [2.516, -0.001, -5.662], [5.034, -0.001, -5.663], [2.517, 7.12, -5.664], [3.777, 8.008, -5.663], [3.777, 4.45, -5.662], [2.518, 3.56, -5.664], [5.036, 3.561, -5.664], [5.036, 9.792, -4.404], [1.26, 5.34, -4.404], [2.517, 2.672, -4.403], [5.034, 2.672, -4.404], [3.778, 8.899, -4.404], [0.0, 6.232, -4.403], [2.52, 9.792, -4.403], [1.258, 1.78, -4.404], [1.26, 8.9, -4.404], [2.518, 6.232, -4.403], [3.776, 1.78, -4.403], [3.776, 5.34, -4.404], [0.0, 7.121, -3.147], [3.777, 4.451, -3.147], [0.0, 0.0, -3.147], [3.777, 8.011, -3.147], [0.0, 3.561, -3.147], [3.777, 0.89, -3.147], [2.518, 7.121, -3.147], [1.259, 4.451, -3.147], [2.518, 0.0, -3.147], [1.259, 8.011, -3.147], [2.518, 3.561, -3.147], [1.259, 0.89, -3.147], [1.259, 8.902, -1.888], [0.0, 6.231, -1.888], [1.259, 1.78, -1.888], [0.0, 9.792, -1.888], [1.259, 5.341, -1.888], [0.0, 2.67, -1.888], [3.777, 8.902, -1.888], [2.518, 6.231, -1.888], [3.777, 1.78, -1.888], [2.518, 9.792, -1.888], [3.777, 5.341, -1.888], [2.518, 2.67, -1.888], [2.518, 0.0, -0.629], [1.259, 8.011, -0.629], [2.518, 3.561, -0.629], [1.259, 0.89, -0.629], [2.518, 7.121, -0.629], [1.259, 4.451, -0.629], [0.0, 0.0, -0.629], [3.777, 8.011, -0.629], [0.0, 3.561, -0.629], [3.777, 0.89, -0.629], [0.0, 7.121, -0.629], [3.777, 4.451, -0.629], [3.777, 1.78, 0.629], [2.518, 9.792, 0.629], [3.777, 5.341, 0.629], [2.518, 2.67, 0.629], [3.777, 8.902, 0.629], [2.518, 6.231, 0.629], [1.259, 1.78, 0.629], [0.0, 9.792, 0.629], [1.259, 5.341, 0.629], [0.0, 2.67, 0.629], [1.259, 8.902, 0.629], [0.0, 6.231, 0.629], [0.0, 3.561, 1.888], [3.777, 0.89, 1.888], [0.0, 7.121, 1.888], [3.777, 4.451, 1.888], [0.0, 0.0, 1.888], [3.777, 8.011, 1.888], [2.518, 3.561, 1.888], [1.259, 0.89, 1.888], [2.518, 7.121, 1.888], [1.259, 4.451, 1.888], [2.518, 0.0, 1.888], [1.259, 8.011, 1.888], [1.259, 5.341, 3.147], [0.0, 2.67, 3.147], [1.259, 8.902, 3.147], [0.0, 6.231, 3.147], [1.259, 1.78, 3.147], [0.0, 9.792, 3.147], [3.777, 5.341, 3.147], [2.518, 2.67, 3.147], [3.777, 8.902, 3.147], [2.518, 6.231, 3.147], [3.777, 1.78, 3.147], [2.518, 9.792, 3.147], [0.003, 7.121, 4.403], [2.517, 3.563, 4.4], [3.777, 4.45, 4.401], [-0.003, -0.001, 4.403], [-0.001, 3.559, 4.402], [1.257, 0.888, 4.401], [3.781, 8.012, 4.401], [3.775, 0.891, 4.403], [2.522, 7.121, 4.402], [2.516, -0.002, 4.404], [1.263, 8.01, 4.4], [1.256, 4.45, 4.401], [1.258, 5.341, 5.658], [-0.0, 2.669, 5.66], [3.774, 5.341, 5.659], [2.518, 2.67, 5.656], [1.259, 1.78, 5.657], [2.516, 6.231, 5.659], [-0.002, 6.228, 5.66], [3.776, 1.78, 5.661], [5.034, 9.789, 5.66], [2.515, 9.792, 5.663], [3.772, 8.903, 5.659], [1.258, 8.9, 5.657], [1.262, 4.449, 6.918], [5.034, 7.122, 6.919], [3.779, 4.449, 6.922], [1.256, 0.886, 6.918], [2.521, 3.564, 6.916], [5.038, 3.566, 6.917], [2.516, 7.123, 6.92], [1.257, 8.007, 6.916], [3.774, 0.886, 6.92], [2.515, 0.003, 6.924], [3.775, 8.005, 6.916], [-0.003, 0.002, 6.922], [1.255, 5.354, 8.153], [3.773, 5.36, 8.153], [2.515, 2.654, 8.145], [2.513, 6.211, 8.15], [5.034, 6.212, 8.151], [5.031, 2.657, 8.148], [1.254, 8.916, 8.146], [2.514, 9.769, 8.15], [-0.004, 9.771, 8.151], [1.254, 1.802, 8.145], [3.773, 8.916, 8.146], [3.774, 1.8, 8.148], [1.257, 4.755, 9.067], [2.509, 6.816, 9.059], [2.513, 3.253, 9.059], [1.256, 8.32, 9.06], [3.771, 4.767, 9.074], [5.036, 3.25, 9.066], [3.772, 8.324, 9.062], [5.041, 6.811, 9.064], [1.255, 1.211, 9.064], [2.519, 10.36, 9.07], [-0.005, 10.357, 9.075], [3.777, 1.21, 9.068], [0.412, 3.224, 11.713], [2.168, 3.223, 11.714], [2.168, 8.562, 11.719], [0.413, 8.561, 11.719], [3.808, 10.157, 12.401], [3.808, 4.816, 12.406], [1.29, 1.41, 12.577], [1.291, 6.749, 12.585], [3.807, 2.341, 13.069], [3.808, 7.681, 13.071], [1.289, 9.566, 13.474], [1.289, 4.224, 13.476], [4.812, 0.522, 14.233], [2.801, 0.522, 14.234], [4.813, 5.863, 14.236], [2.801, 5.863, 14.238], [3.807, 9.352, 15.217], [3.807, 4.01, 15.219], [1.289, 7.543, 15.128], [1.289, 2.2, 15.123], [1.288, 10.32, 16.047], [1.288, 4.981, 16.046], [3.806, 1.461, 16.105], [3.806, 6.801, 16.106], [2.353, 8.505, 17.016], [2.346, 3.164, 17.017], [0.221, 8.506, 17.018], [0.228, 3.165, 17.019], [1.289, 6.694, 17.991], [1.289, 1.352, 17.992], [3.806, 4.872, 17.932], [3.806, 10.214, 17.93], [3.805, 7.664, 18.82], [3.805, 2.323, 18.819], [1.288, 9.471, 18.905], [1.288, 4.133, 18.911]]}, "structure_relaxed_in_r2scan": {"lattice_angstrom": [[5.035, 0.0, 0.0], [0.0, 10.682, 0.0], [-1.327, -1.765, 35.202]], "species": ["B", "B", "B", "B", "W", "W", "W", "W", "W", "W", "W", "W", "B", "B", "B", "B", "H", "H", "H", "H", "H", "H", "H", "H", "H", "H", "H", "H", "C", "C", "C", "C", "C", "C", "C", "C", "C", "C", "C", "C", "C", "C", "C", "C", "C", "C", "C", "C", "C", "C", "C", "C", "C", "C", "C", "C", "C", "C", "C", "C", "C", "C", "C", "C", "C", "C", "C", "C", "C", "C", "C", "C", "C", "C", "C", "C", "C", "C", "C", "C", "C", "C", "C", "C", "C", "C", "C", "C", "C", "C", "C", "C", "C", "C", "C", "C", "C", "C", "C", "C", "C", "C", "C", "C", "C", "C", "C", "C", "C", "C", "C", "C", "C", "C", "C", "C", "C", "C", "C", "C", "C", "C", "C", "C", "C", "C", "C", "C", "C", "C", "C", "C", "C", "C", "C", "C", "C", "C", "C", "C", "C", "C", "C", "C", "C", "C", "C", "C", "C", "C", "C", "C", "C", "C", "C", "C", "C", "C", "C", "C", "C", "C", "C", "C", "C", "C", "C", "C", "C", "C", "C", "C", "C", "C", "C", "C", "C", "C", "C", "C", "C", "C", "C", "C", "C", "C", "C", "C", "C", "C", "C", "C", "C", "C", "C", "C", "C", "C", "C", "C", "C", "C", "C", "C", "C", "C", "C", "C", "H", "H", "H", "H", "H", "H", "H", "H", "H", "H", "H", "H", "B", "B", "B", "B", "W", "W", "W", "W", "W", "W", "W", "W", "B", "B", "B", "B", "W", "W", "W", "W", "W", "W", "W", "W", "B", "B", "B", "B", "W", "W", "W", "W", "W", "W", "W", "W"], "cartesian_positions_angstrom": [[4.128, 2.18, -15.427], [1.103, 2.181, -15.427], [4.128, 7.52, -15.428], [1.103, 7.52, -15.428], [2.616, 3.786, -14.672], [2.616, 9.125, -14.675], [5.134, 0.359, -14.245], [5.133, 5.699, -14.242], [2.616, 1.28, -13.743], [2.615, 6.621, -13.741], [5.133, 3.147, -13.61], [5.134, 8.487, -13.614], [1.729, 10.112, -12.94], [3.503, 10.111, -12.941], [1.728, 4.771, -12.934], [3.502, 4.771, -12.934], [1.26, 8.343, -10.339], [2.513, 6.81, -10.336], [-0.001, 3.245, -10.34], [3.776, 4.773, -10.331], [3.779, 8.342, -10.339], [2.512, 3.243, -10.336], [1.26, 4.773, -10.33], [0.002, 6.802, -10.339], [2.514, 10.37, -10.334], [3.777, 1.198, -10.333], [1.261, 1.198, -10.333], [0.001, 10.364, -10.339], [2.516, 6.218, -9.418], [1.258, 8.925, -9.414], [1.258, 5.363, -9.411], [-0.0, 2.651, -9.42], [0.001, 6.217, -9.416], [2.516, 2.652, -9.418], [3.777, 5.364, -9.412], [3.777, 8.926, -9.415], [1.258, 1.795, -9.419], [2.517, 9.78, -9.416], [3.776, 1.796, -9.419], [0.001, 9.779, -9.419], [2.518, 7.124, -8.184], [1.258, 4.445, -8.186], [0.0, 7.125, -8.184], [1.259, 8.007, -8.189], [-0.001, 3.56, -8.187], [2.517, 3.56, -8.185], [3.776, 4.446, -8.186], [3.778, 8.008, -8.189], [1.259, 0.886, -8.187], [2.518, 0.003, -8.183], [5.036, 0.002, -8.185], [3.778, 0.886, -8.187], [1.261, 5.339, -6.925], [1.261, 1.778, -6.925], [1.259, 8.899, -6.926], [2.519, 6.231, -6.922], [5.037, 6.231, -6.923], [3.778, 5.339, -6.925], [2.519, 2.671, -6.923], [3.778, 8.899, -6.927], [2.518, 9.791, -6.925], [3.777, 1.778, -6.924], [0.001, 9.792, -6.924], [0.002, 2.669, -6.925], [1.261, 4.451, -5.664], [1.26, 8.013, -5.663], [1.259, 0.89, -5.664], [5.037, 7.122, -5.664], [3.776, 0.89, -5.664], [2.518, -0.001, -5.666], [5.035, -0.0, -5.664], [2.518, 7.121, -5.663], [3.778, 8.013, -5.665], [3.779, 4.452, -5.664], [2.52, 3.561, -5.664], [5.038, 3.561, -5.665], [5.037, 9.794, -4.404], [1.259, 5.34, -4.404], [2.518, 2.672, -4.404], [5.036, 2.671, -4.406], [3.778, 8.902, -4.404], [0.001, 6.234, -4.404], [2.519, 9.794, -4.405], [1.26, 1.777, -4.403], [1.26, 8.902, -4.403], [2.518, 6.234, -4.403], [3.777, 1.777, -4.403], [3.777, 5.34, -4.404], [0.0, 7.121, -3.147], [3.777, 4.451, -3.147], [0.0, 0.0, -3.147], [3.777, 8.011, -3.147], [0.0, 3.561, -3.147], [3.777, 0.89, -3.147], [2.518, 7.121, -3.147], [1.259, 4.451, -3.147], [2.518, 0.0, -3.147], [1.259, 8.011, -3.147], [2.518, 3.561, -3.147], [1.259, 0.89, -3.147], [1.259, 8.902, -1.888], [0.0, 6.231, -1.888], [1.259, 1.78, -1.888], [0.0, 9.792, -1.888], [1.259, 5.341, -1.888], [0.0, 2.67, -1.888], [3.777, 8.902, -1.888], [2.518, 6.231, -1.888], [3.777, 1.78, -1.888], [2.518, 9.792, -1.888], [3.777, 5.341, -1.888], [2.518, 2.67, -1.888], [2.518, 0.0, -0.629], [1.259, 8.011, -0.629], [2.518, 3.561, -0.629], [1.259, 0.89, -0.629], [2.518, 7.121, -0.629], [1.259, 4.451, -0.629], [0.0, 0.0, -0.629], [3.777, 8.011, -0.629], [0.0, 3.561, -0.629], [3.777, 0.89, -0.629], [0.0, 7.121, -0.629], [3.777, 4.451, -0.629], [3.777, 1.78, 0.629], [2.518, 9.792, 0.629], [3.777, 5.341, 0.629], [2.518, 2.67, 0.629], [3.777, 8.902, 0.629], [2.518, 6.231, 0.629], [1.259, 1.78, 0.629], [0.0, 9.792, 0.629], [1.259, 5.341, 0.629], [0.0, 2.67, 0.629], [1.259, 8.902, 0.629], [0.0, 6.231, 0.629], [0.0, 3.561, 1.888], [3.777, 0.89, 1.888], [0.0, 7.121, 1.888], [3.777, 4.451, 1.888], [0.0, 0.0, 1.888], [3.777, 8.011, 1.888], [2.518, 3.561, 1.888], [1.259, 0.89, 1.888], [2.518, 7.121, 1.888], [1.259, 4.451, 1.888], [2.518, 0.0, 1.888], [1.259, 8.011, 1.888], [1.259, 5.341, 3.147], [0.0, 2.67, 3.147], [1.259, 8.902, 3.147], [0.0, 6.231, 3.147], [1.259, 1.78, 3.147], [0.0, 9.792, 3.147], [3.777, 5.341, 3.147], [2.518, 2.67, 3.147], [3.777, 8.902, 3.147], [2.518, 6.231, 3.147], [3.777, 1.78, 3.147], [2.518, 9.792, 3.147], [-0.001, 7.12, 4.404], [2.514, 3.56, 4.406], [3.773, 4.453, 4.406], [-0.003, -0.002, 4.406], [-0.003, 3.56, 4.408], [1.256, 0.891, 4.406], [3.778, 8.013, 4.405], [3.775, 0.892, 4.406], [2.519, 7.119, 4.405], [2.517, -0.002, 4.407], [1.258, 8.014, 4.405], [1.256, 4.455, 4.405], [1.255, 5.341, 5.664], [-0.003, 2.674, 5.669], [3.773, 5.341, 5.665], [2.515, 2.674, 5.668], [1.255, 1.781, 5.665], [2.514, 6.232, 5.665], [-0.003, 6.233, 5.664], [3.774, 1.781, 5.665], [5.03, 9.793, 5.667], [2.517, 9.792, 5.666], [3.774, 8.9, 5.666], [1.255, 8.902, 5.667], [1.261, 4.45, 6.926], [5.034, 7.126, 6.927], [3.779, 4.449, 6.929], [1.26, 0.888, 6.926], [2.521, 3.565, 6.928], [5.037, 3.565, 6.929], [2.519, 7.124, 6.927], [1.258, 8.007, 6.928], [3.778, 0.887, 6.927], [2.52, 0.004, 6.927], [3.777, 8.007, 6.926], [0.0, 0.005, 6.928], [1.263, 5.36, 8.159], [3.785, 5.36, 8.161], [2.527, 2.651, 8.154], [2.524, 6.214, 8.16], [5.039, 6.214, 8.158], [5.04, 2.652, 8.156], [1.261, 8.921, 8.157], [2.526, 9.773, 8.156], [-0.0, 9.774, 8.156], [1.266, 1.797, 8.158], [3.782, 8.918, 8.155], [3.783, 1.8, 8.154], [1.261, 4.767, 9.076], [2.526, 6.803, 9.079], [2.532, 3.237, 9.075], [1.263, 8.336, 9.077], [3.789, 4.767, 9.082], [5.036, 3.24, 9.077], [3.785, 8.329, 9.073], [5.038, 6.809, 9.073], [1.267, 1.211, 9.081], [2.528, 10.36, 9.078], [-0.004, 10.363, 9.077], [3.784, 1.214, 9.075], [0.402, 3.274, 11.728], [2.175, 3.274, 11.728], [2.175, 8.616, 11.734], [0.402, 8.616, 11.733], [3.806, 10.241, 12.408], [3.806, 4.899, 12.405], [1.288, 1.424, 12.536], [1.288, 6.766, 12.537], [3.806, 2.346, 13.036], [3.806, 7.687, 13.039], [1.288, 9.602, 13.468], [1.288, 4.26, 13.466], [4.811, 0.526, 14.222], [2.801, 0.526, 14.222], [4.811, 5.865, 14.221], [2.801, 5.865, 14.221], [3.806, 9.349, 15.213], [3.806, 4.007, 15.212], [1.288, 7.527, 15.077], [1.288, 2.186, 15.076], [1.288, 10.276, 16.018], [1.288, 4.935, 16.016], [3.806, 1.444, 16.096], [3.806, 6.784, 16.094], [2.387, 8.481, 16.998], [2.387, 3.141, 16.998], [0.19, 8.481, 16.998], [0.19, 3.141, 16.998], [1.288, 6.687, 17.978], [1.288, 1.346, 17.98], [3.806, 4.837, 17.901], [3.806, 10.179, 17.902], [3.806, 7.614, 18.783], [3.806, 2.274, 18.784], [1.288, 9.436, 18.92], [1.288, 4.096, 18.92]]}}], "notes_on_the_results": {"notes": ["at hole barriers under 0.59 eV the Fermi level is inside r²SCAN's own valence band, whose holes may hold the barrier up", "the search could add or remove atoms at the chemical potentials given, as if from a reservoir, and the interface energy includes what that gained; had the two crystals been their only source, with pure elements left over, the same cells would give 2.54 J/m², or less if those elements reacted in turn"]}, "run_times": ["structure search with the learned potential PET-MAD (256 atoms): 2,185 s on 16 vCPUs (AMD EPYC).", "r²SCAN relaxation in our DFT code (256 atoms): 544 s on 16 vCPUs (AMD EPYC).", "r²SCAN single point in our DFT code (256 atoms): 1,059 s on 16 vCPUs (AMD EPYC)."]}